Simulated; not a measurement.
{"formula": "Cu2Mn3Ti(PO4)6", "space_group": "P1", "property": "refractive index and optical absorption", "method": {"name": "r²SCAN+U by independent particles, moved to HSE06's gap, without excitons, local fields, phonons or spin–orbit coupling", "program": "dft", "known_error": "We have no test on magnets, and in our tests on 54 other crystals with direct gaps over 1.2 eV, it missed the refractive index measured below the gap by 3% on average."}, "notes": ["HSE06 can hold up moments and open a false gap in a compound that is really a metal, as many with one d electron or a mixed valence are.", "The onsets share the error of HSE06's gap. In our tests on 44 magnetic insulators of 3d metals, HSE06 missed the measured gap, mostly an edge of absorption, by 0.7 eV on average, and was usually too wide.", "Coordinates of k are in the reciprocal axes of the conventional cell.", "The remaining notes are on the crystal's structure and ground state.", "r²SCAN binds monovalent Cu in oxides too weakly against divalent Cu and the metal, by about 0.1 eV for each Cu atom in our test against measurement. So it makes Cu₂O unstable against CuO and Cu, though the real one is stable.", "r²SCAN+U can choose the wrong magnetic order, or give one to a crystal that really has none.", "With a U, an order of the d orbitals can distort a crystal far more than it really does."], "caution": "Some of these results are doubtful; see the notes after them.", "values": {"refractive_index_at_long_wavelengths": 1.91, "electronic_permittivity": 3.65, "refractive_index_at_589_nm": 2.04, "refractive_index_at_589_nm_by_polarisation": {"nearly perpendicular to the ab plane": 1.97, "at 42° from b": 2.06, "at 15° from a": 2.1}, "birefringence_at_long_wavelengths": 0.107, "birefringence_at_589_nm": 0.132, "abbe_number": null, "onset_of_direct_absorption_at_1_per_μm_eV": 2.25, "onset_above_band_gap_eV": 0.15, "onset_of_direct_absorption_at_10_per_μm_eV": 3.12, "direct_absorption_at_589_nm_per_μm": 0, "efficiency_of_an_ideal_solar_cell_0.5_μm_thick_by_direct_absorption_percent": 15.5}, "structure": {"cell": {"a": 8.116, "b": 8.362, "c": 8.446, "alpha": 116.45, "beta": 92.67, "gamma": 118.23}, "sites": [["Cu", "1a", 0, 0, 0], ["Cu", "1a", 0.4876, 0.9843, 0.4869], ["Mn", "1a", 0.354, 0.2829, 0.6421], ["Mn", "1a", 0.6257, 0.6929, 0.3308], ["Mn", "1a", 0.8463, 0.2733, 0.1331], ["Ti", "1a", 0.1298, 0.6973, 0.8375], ["P", "1a", 0.0261, 0.7673, 0.2332], ["P", "1a", 0.2453, 0.5105, 0.4547], ["P", "1a", 0.4319, 0.198, 0.9504], ["P", "1a", 0.5567, 0.7819, 0.0241], ["P", "1a", 0.7261, 0.4535, 0.5061], ["P", "1a", 0.9483, 0.2026, 0.7446], ["O", "1a", 0.0221, 0.4374, 0.8208], ["O", "1a", 0.0511, 0.8132, 0.0711], ["O", "1a", 0.0919, 0.3476, 0.2555], ["O", "1a", 0.1045, 0.1632, 0.6823], ["O", "1a", 0.1743, 0.6231, 0.603], ["O", "1a", 0.2231, 0.0033, 0.9129], ["O", "1a", 0.2236, 0.9103, 0.3891], ["O", "1a", 0.2972, 0.3803, 0.4987], ["O", "1a", 0.3884, 0.798, 0.9603], ["O", "1a", 0.4187, 0.6925, 0.4455], ["O", "1a", 0.4386, 0.176, 0.7595], ["O", "1a", 0.4476, 0.3959, 0.0933], ["O", "1a", 0.5445, 0.8009, 0.2123], ["O", "1a", 0.5474, 0.589, 0.8778], ["O", "1a", 0.5536, 0.2723, 0.5178], ["O", "1a", 0.5918, 0.1658, 0.0041], ["O", "1a", 0.6701, 0.5791, 0.4603], ["O", "1a", 0.7514, 0.0557, 0.5879], ["O", "1a", 0.7645, 0.9835, 0.0693], ["O", "1a", 0.7983, 0.3376, 0.3592], ["O", "1a", 0.8782, 0.8178, 0.3031], ["O", "1a", 0.8804, 0.6153, 0.7024], ["O", "1a", 0.9266, 0.1631, 0.9101], ["O", "1a", 0.9462, 0.5295, 0.1484]], "relaxed_in": "r²SCAN+U (U = 1.7 eV on Mn and 1.4 eV on Ti)", "starting_structure": "a calculated one from the Materials Project"}, "ground_state": {"method": "r²SCAN+U", "program": "dft", "energy_above_hull_meV_per_atom": 49, "magnetic_order": "ferrimagnetic", "kind_of_order_is_decided_in_this_method": false}, "notes_on_the_results": {"notes": ["Every transition is moved up by 1.69 eV, which makes the least direct gap 2.20 eV, as in HSE06. The band gap in HSE06 is 2.10 eV, and without phonons nothing is absorbed between the two.", "The transition across r²SCAN+U's least direct gap, at the zone-boundary point k = (0.5, −0.5, 0), is weak: its Kane energy 2|p|²/m is 0.01 eV, as a mean over polarisations. No transition at that point up to 3.0 eV higher has a mean Kane energy of 1 eV.", "Some polarisation reaches 1 per μm at 2.20 eV, and at 2.30 eV all of them do, a spread of 0.09 eV. The first polarisation lies at 45° from b and the last nearly perpendicular to the ab plane, 43° apart.", "Up to 9 eV, the mean ε₂, smoothed by 0.1 eV, has a peak of 2.8 at 5.9 eV.", "The mean index rises by 0.1229 from 656 to 486 nm, for an Abbe number of 8.5, which doesn't count, since the crystal absorbs at or near those wavelengths.", "Sunlight (AM1.5G) offers 12.5 mA/cm² above the band gap of 2.10 eV, of which a film 500 nm thick on a mirror, with no reflection at its front, absorbs 9.4 by direct transitions. With only the radiative loss of a perfect absorber with that gap, a film's efficiency would be 15.5%. That is as uncertain as the absorption near the edge.", "The shift exceeds the gap that it corrects, so the strength of the absorption near the edge is uncertain. Where that absorption is strong, the index is uncertain too, even at long wavelengths. In a magnet one shift for all transitions is crude, and those within an ion's own shell, which colour many such crystals, are missing.", "The remaining notes are on the crystal's structure and ground state.", "The crystal's relaxation began in space group R3 with 36 atoms in the primitive cell, and didn't keep that symmetry.", "The magnetic order is undecided, since the lowest states are too close to rank with confidence.", "The gap depends on the order: in r²SCAN+U and on the same k-points, another state, with opposed spins and no net moment, has a gap that is 0.15 eV wider.", "The crystal has moments on Cu, which has no U, and in our tests on such compounds the gap in r²SCAN+U was typically a third of HSE06's."]}, "run_times": {"this_property": ["HSE06 single point with band energies (36 atoms, 3×3×3 k-mesh, bands at 8 k-points, spin-polarised): 2.7 min on 32 vCPUs (AMD EPYC).", "r²SCAN+U single point with independent-particle optics (36 atoms, 144 k-points, 72-point k-mesh for the optics, 256 bands, k·p interpolation between the k-points, spin-polarised): 5.8 min on 16 vCPUs (AMD EPYC).", "r²SCAN+U single point with independent-particle optics (36 atoms, 144 k-points, 1 k-point for the optics, 65 empty bands, spin-polarised): 7.0 min on 16 vCPUs (AMD EPYC).", "Together these used 4.9 vCPU-hours."]}}